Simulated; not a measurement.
{"series": "Mg adatoms at steps of Mg", "what_changes": "the step", "about": "These values are gathered from the members' own records, and the series may have further members that aren't given here. A pair of members is compared in the methods that have both. The methods disagree on it if two put it in opposite orders, each by more than any stated margin, and it's otherwise too close to tell if one is within that margin. Signs are counted likewise. A percentage is null where the mean size is within the margin. Agreement between methods doesn't show that they're right.", "quantities": [{"quantity": "barrier for hopping along the step's foot, in eV", "methods_and_checks": ["Plane-wave PAW in the DFT code. Sites and paths were searched on a learned potential that was corrected to each member's first method, and were converged in every semilocal one, while any hybrid's values are single points. The steps lie only four to six rows apart, and wider terraces weren't tried. That, the slab's thinness and its k-mesh can each move a small value by a large part of itself. A barrier for hopping is the highest saddle on the lowest route that was found from the adatom's lowest site to a copy of it, less that site's energy. Against 5 measured barriers along steps, r²SCAN+rVV10's median error is 35% (0.27 eV), and against 10 measured Ehrlich–Schwoebel barriers it is 0.15 eV (120% of their mean size), with 0.68 eV the worst. PBEsol's are 39% and 136%, and RPBE's 30% and 98%. Always guessing the median measured value would err by 18% and 0.05 eV (44%), so both miss our marks. It was noticed afterwards that one measured descent probably counts from a trap at the step's brink. Counted so, r²SCAN+rVV10's median error falls to 0.10 eV (85%), which still misses. Real steps have kinks, at which descent can be easier."], "members": [{"member": "a B step (with a triangular microfacet) of Mg(0001)", "r²SCAN+rVV10": 0.148, "PBEsol": 0.145, "RPBE": 0.147}, {"member": "an A step (with a square microfacet) of Mg(0001)", "note": "Its own record lists a doubt.", "r²SCAN+rVV10": 0.248, "PBEsol": 0.221, "RPBE": 0.22}], "agreement": {"margin": 0.02, "all methods": {"on_each_member's_sign": {"agree": 2, "disagree": 0}, "on_each_pair's_order": {"agree": 1, "disagree": 0}}, "PBEsol against r²SCAN+rVV10": {"on_each_member's_sign": {"agree": 2, "disagree": 0}, "on_each_pair's_order": {"agree": 1, "disagree": 0}, "mean_difference": -0.015, "mean_absolute_difference_as_percent_of_the_mean_size": 7.6, "mean_absolute_difference_in_changes_between_members_as_percent_of_their_mean_size": 24.0}, "RPBE against r²SCAN+rVV10": {"on_each_member's_sign": {"agree": 2, "disagree": 0}, "on_each_pair's_order": {"agree": 1, "disagree": 0}, "mean_difference": -0.0145, "mean_absolute_difference_as_percent_of_the_mean_size": 7.3, "mean_absolute_difference_in_changes_between_members_as_percent_of_their_mean_size": 27.0}}}, {"quantity": "Ehrlich–Schwoebel barrier, by a hop, in eV", "methods_and_checks": ["Plane-wave PAW in the DFT code. Sites and paths were searched on a learned potential that was corrected to each member's first method, and were converged in every semilocal one, while any hybrid's values are single points. The steps lie only four to six rows apart, and wider terraces weren't tried. That, the slab's thinness and its k-mesh can each move a small value by a large part of itself. An Ehrlich–Schwoebel barrier is the descent's saddle less that of the terrace's hop. Against 5 measured barriers along steps, r²SCAN+rVV10's median error is 35% (0.27 eV), and against 10 measured Ehrlich–Schwoebel barriers it is 0.15 eV (120% of their mean size), with 0.68 eV the worst. PBEsol's are 39% and 136%, and RPBE's 30% and 98%. Always guessing the median measured value would err by 18% and 0.05 eV (44%), so both miss our marks. It was noticed afterwards that one measured descent probably counts from a trap at the step's brink. Counted so, r²SCAN+rVV10's median error falls to 0.10 eV (85%), which still misses. Real steps have kinks, at which descent can be easier."], "members": [{"member": "a B step (with a triangular microfacet) of Mg(0001)", "r²SCAN+rVV10": 0.119, "PBEsol": 0.12, "RPBE": 0.046}, {"member": "an A step (with a square microfacet) of Mg(0001)", "note": "Its own record lists a doubt.", "r²SCAN+rVV10": 0.139, "PBEsol": 0.083, "RPBE": 0.019}], "agreement": {"margin": 0.02, "all methods": {"on_each_member's_sign": {"agree": 1, "disagree": 0, "too_close_to_tell": 1}, "on_each_pair's_order": {"agree": 0, "disagree": 0, "too_close_to_tell": 1}}, "PBEsol against r²SCAN+rVV10": {"on_each_member's_sign": {"agree": 2, "disagree": 0}, "on_each_pair's_order": {"agree": 0, "disagree": 0, "too_close_to_tell": 1}, "mean_difference": -0.0275, "mean_absolute_difference_as_percent_of_the_mean_size": 22.1, "mean_absolute_difference_in_changes_between_members_as_percent_of_their_mean_size": 285.0}, "RPBE against r²SCAN+rVV10": {"on_each_member's_sign": {"agree": 1, "disagree": 0, "too_close_to_tell": 1}, "on_each_pair's_order": {"agree": 0, "disagree": 0, "too_close_to_tell": 1}, "mean_difference": -0.0965, "mean_absolute_difference_as_percent_of_the_mean_size": 74.8, "mean_absolute_difference_in_changes_between_members_as_percent_of_their_mean_size": 235.0}}}, {"quantity": "Ehrlich–Schwoebel barrier, by exchange, in eV", "methods_and_checks": ["Plane-wave PAW in the DFT code. Sites and paths were searched on a learned potential that was corrected to each member's first method, and were converged in every semilocal one, while any hybrid's values are single points. The steps lie only four to six rows apart, and wider terraces weren't tried. That, the slab's thinness and its k-mesh can each move a small value by a large part of itself. An Ehrlich–Schwoebel barrier is the descent's saddle less that of the terrace's hop. Against 5 measured barriers along steps, r²SCAN+rVV10's median error is 35% (0.27 eV), and against 10 measured Ehrlich–Schwoebel barriers it is 0.15 eV (120% of their mean size), with 0.68 eV the worst. PBEsol's are 39% and 136%, and RPBE's 30% and 98%. Always guessing the median measured value would err by 18% and 0.05 eV (44%), so both miss our marks. It was noticed afterwards that one measured descent probably counts from a trap at the step's brink. Counted so, r²SCAN+rVV10's median error falls to 0.10 eV (85%), which still misses. Real steps have kinks, at which descent can be easier."], "members": [{"member": "a B step (with a triangular microfacet) of Mg(0001)", "r²SCAN+rVV10": -0.007, "PBEsol": -0.005, "RPBE": -0.004}, {"member": "an A step (with a square microfacet) of Mg(0001)", "note": "Its own record lists a doubt.", "r²SCAN+rVV10": -0.014, "PBEsol": -0.062, "RPBE": -0.046}], "agreement": {"margin": 0.02, "all methods": {"on_each_member's_sign": {"agree": 0, "disagree": 0, "too_close_to_tell": 2}, "on_each_pair's_order": {"agree": 0, "disagree": 0, "too_close_to_tell": 1}}, "PBEsol against r²SCAN+rVV10": {"on_each_member's_sign": {"agree": 0, "disagree": 0, "too_close_to_tell": 2}, "on_each_pair's_order": {"agree": 0, "disagree": 0, "too_close_to_tell": 1}, "mean_difference": -0.023, "mean_absolute_difference_as_percent_of_the_mean_size": null, "mean_absolute_difference_in_changes_between_members_as_percent_of_their_mean_size": null}, "RPBE against r²SCAN+rVV10": {"on_each_member's_sign": {"agree": 0, "disagree": 0, "too_close_to_tell": 2}, "on_each_pair's_order": {"agree": 0, "disagree": 0, "too_close_to_tell": 1}, "mean_difference": -0.0145, "mean_absolute_difference_as_percent_of_the_mean_size": null, "mean_absolute_difference_in_changes_between_members_as_percent_of_their_mean_size": null}}}, {"quantity": "energy at the step's foot, from the terrace, in eV", "methods_and_checks": ["Plane-wave PAW in the DFT code. Sites and paths were searched on a learned potential that was corrected to each member's first method, and were converged in every semilocal one, while any hybrid's values are single points. The steps lie only four to six rows apart, and wider terraces weren't tried. That, the slab's thinness and its k-mesh can each move a small value by a large part of itself. It is negative where the step's foot binds the adatom more strongly than the terrace does. It wasn't checked against measurements."], "members": [{"member": "a B step (with a triangular microfacet) of Mg(0001)", "r²SCAN+rVV10": -0.725, "PBEsol": -0.685, "RPBE": -0.622}, {"member": "an A step (with a square microfacet) of Mg(0001)", "note": "Its own record lists a doubt.", "r²SCAN+rVV10": -0.779, "PBEsol": -0.744, "RPBE": -0.684}], "agreement": {"margin": 0.02, "all methods": {"on_each_member's_sign": {"agree": 2, "disagree": 0}, "on_each_pair's_order": {"agree": 1, "disagree": 0}}, "PBEsol against r²SCAN+rVV10": {"on_each_member's_sign": {"agree": 2, "disagree": 0}, "on_each_pair's_order": {"agree": 1, "disagree": 0}, "mean_difference": 0.0375, "mean_absolute_difference_as_percent_of_the_mean_size": 5.0, "mean_absolute_difference_in_changes_between_members_as_percent_of_their_mean_size": 9.3}, "RPBE against r²SCAN+rVV10": {"on_each_member's_sign": {"agree": 2, "disagree": 0}, "on_each_pair's_order": {"agree": 1, "disagree": 0}, "mean_difference": 0.099, "mean_absolute_difference_as_percent_of_the_mean_size": 13.2, "mean_absolute_difference_in_changes_between_members_as_percent_of_their_mean_size": 14.8}}}, {"quantity": "adsorption energy at the step's foot, in eV", "methods_and_checks": ["Plane-wave PAW in the DFT code. Sites and paths were searched on a learned potential that was corrected to each member's first method, and were converged in every semilocal one, while any hybrid's values are single points. The steps lie only four to six rows apart, and wider terraces weren't tried. That, the slab's thinness and its k-mesh can each move a small value by a large part of itself. An adsorption energy is from the clean slab and the free atom, and is negative where the atom binds. Against 26 measured adsorption energies of metal atoms, nearly all on metals, r²SCAN+rVV10's median error is 26% (0.53 eV; always guessing the measured median gives 15%), and it binds too strongly in 21. That misses our mark of 10%."], "members": [{"member": "a B step (with a triangular microfacet) of Mg(0001)", "r²SCAN+rVV10": -1.531, "PBEsol": -1.467, "RPBE": -1.1}, {"member": "an A step (with a square microfacet) of Mg(0001)", "note": "Its own record lists a doubt.", "r²SCAN+rVV10": -1.597, "PBEsol": -1.529, "RPBE": -1.162}], "agreement": {"margin": 0.02, "all methods": {"on_each_member's_sign": {"agree": 2, "disagree": 0}, "on_each_pair's_order": {"agree": 1, "disagree": 0}}, "PBEsol against r²SCAN+rVV10": {"on_each_member's_sign": {"agree": 2, "disagree": 0}, "on_each_pair's_order": {"agree": 1, "disagree": 0}, "mean_difference": 0.066, "mean_absolute_difference_as_percent_of_the_mean_size": 4.2, "mean_absolute_difference_in_changes_between_members_as_percent_of_their_mean_size": 6.1}, "RPBE against r²SCAN+rVV10": {"on_each_member's_sign": {"agree": 2, "disagree": 0}, "on_each_pair's_order": {"agree": 1, "disagree": 0}, "mean_difference": 0.433, "mean_absolute_difference_as_percent_of_the_mean_size": 27.7, "mean_absolute_difference_in_changes_between_members_as_percent_of_their_mean_size": 6.1}}}]}